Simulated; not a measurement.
{"formula": "Cs3Li2UBr9", "space_group": "P-3m1", "property": "magnetic ordering temperature, exchange couplings and magnons", "method": {"name": "r²SCAN+U (U = 1 eV on uranium) fit to collinear orders' energies, with a classical Monte Carlo", "program": "The DFT code and UppASD 6.0.2", "known_error": "Our tests had too few crystals with such spins to give its error."}, "notes": ["These values belong to the calculated collinear order, which may well not be the real one, and another order would have others.", "The couplings are from the energies of collinear orders, with the relaxed crystal held. 6 runs were made, in cells of up to 30 atoms. The k-meshes have 9 to 12 points.", "The Curie–Weiss temperature is much rougher than an ordering temperature, and can have the wrong sign where couplings compete.", "With the same couplings, quantum spins S would have mean-field and Curie–Weiss temperatures (S + 1)/S times as large as these classical ones.", "With a U the couplings and magnons may still be too strong. Classical spins order too low, which can hide that in the temperature.", "The remaining notes are on the crystal's structure and ground state.", "The ground state's moments on uranium are the spins alone, without the orbital moments that spin–orbit coupling brings. The real moments on uranium, and their order, may be quite different, or they may vanish.", "In our tests on UO₂, CeO₂ and CeF₃, the gap in r²SCAN+U was about 1 to 3 eV too narrow (against the measured gaps in Chen and Kaltsoyannis, J. Phys. Chem. C 126, 11426, 2022; Lukens et al., Chemical Science, 2023; and Itoh et al., Journal of Luminescence, 2009).", "With spin–orbit coupling a gap in r²SCAN+U is usually too narrow, so it needn't be nearer the real one than the gap without.", "r²SCAN+U can choose the wrong magnetic order, or give one to a crystal that really has none."], "caution": "Some of these results are doubtful; see the notes after them.", "structure": {"cell": {"a": 7.866, "c": 9.86}, "sites": [["Cs", "1a", 0, 0, 0], ["Cs", "2d", "1/3", "2/3", 0.3034], ["Li", "2d", "1/3", "2/3", 0.8981], ["U", "1b", 0, 0, 0.5], ["Br", "3e", 0.5, 0, 0], ["Br", "6i", 0.1666, 0.8334, 0.6635]], "relaxed_in": "r²SCAN+U (U = 1 eV on uranium)", "starting_structure": "a calculated one from the Alexandria database"}, "values": {"curie_temperature_K": null}, "ground_state": {"method": "r²SCAN+U", "program": "dft", "energy_above_hull_meV_per_atom": 16, "magnetic_order": "ferromagnetic", "kind_of_order_is_decided_in_this_method": false}, "notes_on_the_results": {"notes": ["Because of the f moments of U, none of the figures below is given as a value.", "They are fitted to E = −Σ J e·e over pairs of unit vectors, so a positive J favours parallel spins. There are 2 couplings, out to 9.9 Å, which take in those of longer bonds. The fit misses the energies by 0.00 meV per spin, where those energies span 0.25 meV per spin. The spins are U 2.0 μB, by the orders' net moments. Spin–orbit coupling is left out, and the functional describes the f moments of U badly, so what follows may be far from the truth. One of the orders lies 0.25 meV per spin below the calculated order.", "The chief couplings in meV, each with the first atom's number of such neighbours: U–U −0.06 (6 at 7.87 Å), 0.00 (2 at 9.86 Å).", "All of one atom's couplings add up to: U −0.37 meV.", "Cooled in UppASD, the model ends in a spiral with a period of about 10 Å, 0.28 meV per spin below this order. In that state the U–U pairs at 7.87 Å that are parallel in this order have a mean cosine of −0.50, and the U–U pairs at 9.86 Å that are parallel in this order have a mean cosine of −1.00.", "In a classical Monte Carlo (UppASD) the cooled state orders at 0.30 K, against 0.72 K in mean field. That state isn't the collinear order that was calculated. The Curie–Weiss temperature is −1.4 K for these classical spins.", "The remaining notes are on the crystal's structure and ground state.", "The magnetic order is undecided, since the lowest states are too close to rank with confidence. The spins lie 7.9 Å or more apart and hardly couple, so they would be paramagnetic at all but the lowest temperatures.", "The gap depends on the order: in r²SCAN+U and on the same k-points, another state, with opposed spins and no net moment, has a gap that is 0.09 eV wider."]}, "run_times": {"this_property": ["r²SCAN+U single point, 4 runs (30 atoms, 12 k-points, spin-polarised): 33 to 51 s each on 16 vCPUs (Intel Xeon), summing to 2.9 min.", "r²SCAN+U single point, 2 runs (30 atoms, 9 k-points, spin-polarised): 60 to 97 s each on 4 vCPUs (Intel Xeon).", "UppASD, classical Heisenberg Monte Carlo temperature scan with the model's ground state (1 spin and 4 couplings per cell, supercells of some thousands of spins): 45 s on 16 vCPUs (AMD EPYC).", "Together these used 69 vCPU-minutes."]}}